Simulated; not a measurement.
{"formula": "C", "space_group": "Fd-3m", "property": "a dopant's or impurity's charge states, levels and formation energy", "of": {"defect": "Pd on C's site"}, "series": ["Guests on C's site in C (Fd-3m)", "Pd on C's site in different crystals"], "results": {"r²SCAN": {"method": {"name": "r²SCAN supercell at one k-point, searched from several starting structures in PBEsol, corrected for its size, and set against HSE06's band edges, with the energies of the states that are stable or nearly so from a larger supercell of 280 atoms", "program": "VASP 6.6.1 for the supercells and the alignment of the band edges, and our DFT code for the host's permittivities, gap in HSE06 and competing phases, with our own scripts for the search, the relaxations and the size correction", "known_error": "As it's run here, against 33 measured levels of 4d and 5d metals on a site (21 in Si or Ge), this method was 0.18 eV off on average, or 14% of the gap (35% at worst), and mostly too high, where guessing mid-gap is 26% off. Any that it didn't find in the gap (5) count as at its edge. That passed our mark. The tests of the method as it's run here weren't blind: the calculation, and our rules for which values count, were refined after results on those cases had been seen, though nothing was fitted to them. Formation energies were checked only for 8 interstitial 3d metals in Si, and were 0.43 eV (16%) from measured ones on average, and mostly too low.", "formation_energies": "They are VASP's, all lowered by 0.12 eV, which is our DFT code's difference from it on single points at a charge of 0, each with its own elements. That is because VASP's PAW files here are lighter."}, "values": {"host_band_gap_in_HSE06_eV": 5.3, "stable_charges": [2, 1, 0, -1, -2], "transition_levels": [{"charges": "+2/+1", "above_valence_band_eV": 1.19, "below_conduction_band_eV": 4.11}, {"charges": "+1/0", "above_valence_band_eV": 2.47, "below_conduction_band_eV": 2.83}, {"charges": "0/-1", "above_valence_band_eV": 3.49, "below_conduction_band_eV": 1.81}, {"charges": "-1/-2", "above_valence_band_eV": 5.23, "below_conduction_band_eV": 0.07}], "formation_energy_with_fermi_level_at_valence_band_top_eV": {"+2": 8.61, "+1": 9.8, "0": 12.27, "-1": 15.76, "-2": 20.99}, "formation_energy_with_fermi_level_in_mid_gap_eV": 12.27, "growth_for_these_energies": {"favours_the_defect": "most", "chemical_potentials_from_elements_at_0_K_eV": {"Pd": 0.0, "C": 0.12}, "in_equilibrium_with": ["elemental Pd"]}, "unpaired_electrons": {"+2": 0, "+1": 1, "0": null, "-1": null, "-2": 2}, "capture_of_a_carrier": {"charge_before": 1, "captures": "electron", "zero_phonon_line_eV": 2.83, "relaxation_energy_eV": 0.25, "mean_phonon_energy_meV": 91, "huang_rhys_factor": 2.8, "classical_barrier_to_nonradiative_capture_eV": 6.52, "emission_peak_if_radiative_eV": 2.57, "emission_width_at_300_K_eV": 0.37}}, "bader_charges": {"method": "Bader's partition of r²SCAN's density in our DFT code, on VASP's structures and spins, in units of e. They are usually much smaller than formal charges.", "by_the_cell's_charge": {"+2": {"guest": 0.55, "atom_that_it_replaces": 0.0, "nearest_neighbours": [{"element": "C", "count": 4, "mean_charge": -0.11, "in_the_perfect_crystal": 0.0}]}, "+1": {"guest": 0.5, "atom_that_it_replaces": 0.0, "nearest_neighbours": [{"element": "C", "count": 4, "mean_charge": -0.12, "in_the_perfect_crystal": 0.0}]}, "0": {"guest": 0.49, "atom_that_it_replaces": 0.0, "nearest_neighbours": [{"element": "C", "count": 4, "mean_charge": -0.12, "in_the_perfect_crystal": 0.0}]}, "−1": {"guest": 0.36, "atom_that_it_replaces": 0.0, "nearest_neighbours": [{"element": "C", "count": 4, "mean_charge": -0.13, "in_the_perfect_crystal": 0.0}]}, "−2": {"guest": 0.28, "atom_that_it_replaces": 0.0, "nearest_neighbours": [{"element": "C", "count": 4, "mean_charge": -0.14, "in_the_perfect_crystal": 0.0}]}}}, "second_code": {"method": "Our DFT code repeated the stable states in r²SCAN as single points on VASP's structures and spins, with its own PAW files and its own energies of the elements. It then searched each for a lower electronic state, with the spin free and the atoms held. The structures, the band edges, any change in a larger supercell and any hydrogen-like estimate are taken from the first calculation, so those aren't checked.", "levels_above_valence_band": {"(+2/+1)": {"VASP_eV": 1.19, "dft_eV": 1.22, "difference_as_percent_of_the_gap": 0.6}, "(+1/0)": {"VASP_eV": 2.47, "dft_eV": 2.49, "difference_as_percent_of_the_gap": 0.5}, "(0/−1)": {"VASP_eV": 3.49, "dft_eV": 3.5, "difference_as_percent_of_the_gap": 0.1}, "(−1/−2)": {"VASP_eV": 5.23, "dft_eV": 5.24, "difference_as_percent_of_the_gap": 0.1}}, "formation_energy_from_the_elements_in_mid_gap": {"VASP_eV": 12.28, "dft_eV": 12.15, "difference_as_percent": -1.0}, "search_by_charge": {"+2": "It found no state more than 0.05 eV lower.", "+1": "It found no state more than 0.05 eV lower.", "0": "It found no state more than 0.05 eV lower.", "−1": "It found no state more than 0.05 eV lower.", "−2": "It found no state more than 0.05 eV lower."}}, "g0w0": {"method": "Our DFT code ran G₀W₀ from r²SCAN, without spin–orbit coupling, on the host's own cell, with a k-mesh of 6×6×6, and on the defect's closed shells, with the supercell's 128 sites and one k-point. A closed shell's quasiparticle gives the level with the atoms held, and our own code corrects that for the cell's size, taking its charge as a point. VASP's energy of the relaxation that follows is added where an electron leaves, and subtracted where one arrives. A level that takes several electrons at once is the mean of its steps. These levels weren't converged in the cell's size or checked against measurements, and a d or f level can depend strongly on the functional from which G₀W₀ starts.", "host's_gap_eV": 5.78, "levels": {"(+2/+1)": {"r²SCAN's_level_as_percent_of_HSE06's_gap": 22, "G₀W₀'s_level_above_its_valence_band_eV": 1.24, "as_percent_of_its_gap": 22, "steps": [{"from_charge": 2, "to_charge": 1, "G₀W₀'s_level_with_the_atoms_held_eV": 1.34, "r²SCAN's_relaxation_energy_in_the_first_supercell_eV": 0.25, "change_in_a_larger_supercell_eV": 0.15}]}, "(+1/0)": {"r²SCAN's_level_as_percent_of_HSE06's_gap": 47, "doubt": "Our DFT code warned of this quasiparticle, or it mixes several of r²SCAN's orbitals.", "G₀W₀'s_level_above_its_valence_band_eV": 2.7, "as_percent_of_its_gap": 47, "steps": [{"from_charge": 0, "to_charge": 1, "G₀W₀'s_level_with_the_atoms_held_eV": 2.3, "r²SCAN's_relaxation_energy_in_the_first_supercell_eV": 0.29, "change_in_a_larger_supercell_eV": 0.1}]}}}}, "HSE06": {"method": {"name": "HSE06 supercell at one k-point, with the atoms relaxed from where r²SCAN left them after a search in PBEsol, and corrected for its size, with r²SCAN's changes of energy in a larger supercell of 280 atoms", "program": "Our DFT code, after the semilocal runs in VASP 6.6.1, with our own scripts for the search, the relaxations and the size correction", "known_error": "As it's run here, against 33 measured levels of 4d and 5d metals on a site (21 in Si or Ge), this method was 0.12 eV off on average, or 10% of the gap (32% at worst), and mostly too high, where guessing mid-gap is 26% off. Any that it didn't find in the gap (6) count as at its edge. That passed our mark. The tests of the method as it's run here weren't blind: the calculation, and our rules for which values count, were refined after results on those cases had been seen, though nothing was fitted to them."}, "values": {"host_band_gap_eV": 5.3, "stable_charges": [2, 1, 0, -1, -2], "transition_levels": [{"charges": "+2/+1", "above_valence_band_eV": 1.0, "below_conduction_band_eV": 4.3}, {"charges": "+1/0", "above_valence_band_eV": 2.27, "below_conduction_band_eV": 3.03}, {"charges": "0/-1", "above_valence_band_eV": 3.38, "below_conduction_band_eV": 1.92}, {"charges": "-1/-2", "above_valence_band_eV": 5.16, "below_conduction_band_eV": 0.14}], "capture_of_a_carrier": {"charge_before": 1, "captures": "electron", "zero_phonon_line_eV": 3.03, "relaxation_energy_eV": 0.29, "mean_phonon_energy_meV": 85, "huang_rhys_factor": 3.4, "classical_barrier_to_nonradiative_capture_eV": 6.43, "emission_peak_if_radiative_eV": 2.74, "emission_width_at_300_K_eV": 0.38}}}, "DD-RSH-CAM": {"method": {"name": "DD-RSH-CAM supercell at one k-point, with the atoms relaxed from where r²SCAN left them after a search in PBEsol, and corrected for its size, with r²SCAN's changes of energy in a larger supercell of 280 atoms", "program": "Our DFT code, after the semilocal runs in VASP 6.6.1, with our own scripts for the search, the relaxations and the size correction", "known_error": "As it's run here, against 31 measured levels of 4d and 5d metals on a site (21 in Si or Ge), this method was 0.17 eV off on average, or 13% of the gap (32% at worst), and mostly too high, where guessing mid-gap is 25% off. Any that it didn't find in the gap (6) count as at its edge. That passed our mark. It gave no value for 2 more. The tests of the method as it's run here weren't blind: the calculation, and our rules for which values count, were refined after results on those cases had been seen, though nothing was fitted to them."}, "values": {"host_band_gap_eV": 5.56, "stable_charges": [2, 1, 0, -1, -2], "transition_levels": [{"charges": "+2/+1", "above_valence_band_eV": 1.2, "below_conduction_band_eV": 4.36}, {"charges": "+1/0", "above_valence_band_eV": 2.48, "below_conduction_band_eV": 3.08}, {"charges": "0/-1", "above_valence_band_eV": 3.52, "below_conduction_band_eV": 2.04}, {"charges": "-1/-2", "above_valence_band_eV": 5.34, "below_conduction_band_eV": 0.22}], "capture_of_a_carrier": {"charge_before": 1, "captures": "electron", "zero_phonon_line_eV": 3.08, "relaxation_energy_eV": 0.29, "mean_phonon_energy_meV": 86, "huang_rhys_factor": 3.4, "classical_barrier_to_nonradiative_capture_eV": 6.63, "emission_peak_if_radiative_eV": 2.79, "emission_width_at_300_K_eV": 0.39}}}}, "agreement": "The functionals r²SCAN, HSE06 and DD-RSH-CAM agree that this defect can turn positive (a donor level) or negative (an acceptor level), and that it is stable at a charge of +2, +1, 0, −1 and −2. A level counts here however deep it is, and needn't dope the crystal. Of the levels that can be compared, (+1/0) differs most: r²SCAN, HSE06 and DD-RSH-CAM put it 47%, 43% and 45% of the way up their gaps, and differ by 4% of the gap. These results aren't independent: the hybrids start from r²SCAN's structures and spins, or from each other's, and try no other charge, and r²SCAN takes HSE06's band edges.", "formation_energy_from_the_elements_in_mid_gap": {"about": "The guest comes from its element at 0 K, and any atom that it replaces returns to its own, so no compound limits their chemical potentials. The Fermi level is in the middle of HSE06's gap, and each method has its own lowest charge there. The elements have r²SCAN's structures and magnetic orders in each method, but for weak moments and moves worth under 0.05 eV, and any change that r²SCAN found in a larger supercell is added in each. Unless it's noted otherwise, the r²SCAN and rev-vdW-DF2 values are VASP's, shifted by our DFT code's difference from it on single points in r²SCAN. The HSE06 value comes from the same code and supercells as its levels, with no dispersion forces. The rev-vdW-DF2 value comes from single points in VASP on r²SCAN's structures and spins, at each charge within 0.5 eV of the lowest in r²SCAN. HSE06's and rev-vdW-DF2's formation energies haven't been checked against measurements. HSE06's value rests on elemental Pd, and a hybrid is poorly suited to a metal with partly filled d bands.", "r²SCAN": {"program": "VASP, shifted towards our DFT code", "charge": 0, "energy_eV": 12.15}, "HSE06": {"program": "our DFT code", "charge": 0, "energy_eV": 12.04, "by_charge_with_fermi_level_at_valence_band_top_eV": {"+2": 8.77, "+1": 9.77, "0": 12.04, "−1": 15.42, "−2": 20.58}}, "rev-vdW-DF2": {"program": "VASP, shifted towards our DFT code", "charge": 0, "energy_eV": 11.99}, "agreement": {"on_the_sign": "they agree", "spread_eV": 0.16, "spread_as_percent_of_the_mean_size": 1}}, "explaining_quantities": {"about": "These are for the first supercell, and the charges that came out stable, except those whose energy is only an estimate. Each functional relaxes from the last one's structure, and stops once it's predicted to gain under 8 meV more (16 in r²SCAN, after its first step), so distances may be a few hundredths of an Å off its own minimum, or still the last one's. One k-point can split bonds that should be equal, by as much as 6% for a soft centre in a narrow gap, and so a splitting of that size doesn't show a real distortion. A guest's move off its site may be false too. Orbitals are Kohn–Sham ones at the supercell's one k-point, which misses the band edges, and count from that functional's own valence-band top with no correction for the cell's charge, so they aren't transition levels. The nearest atoms needn't all be bonded.", "host_band_edges_on_r²SCAN's_structure_with_the_mean_potentials_aligned": {"r²SCAN": {"valence_band_top_eV": 0.0, "conduction_band_bottom_eV": 4.33}, "HSE06": {"valence_band_top_eV": -0.6, "conduction_band_bottom_eV": 4.7}}, "host_static_permittivity_in_r²SCAN_principal_values": [5.8, 5.8, 5.8], "r²SCAN": {"moments_and_shares": "within VASP's atomic spheres", "nearest_atoms_of_the_replaced_atom_Å": {"C": [1.54, 1.54, 1.54, 1.54]}, "by_charge": {"+2": {"no_atom_moved_in_this_functional": true, "nearest_atoms_Å": {"C": [1.84, 1.84, 1.85, 1.85]}, "guest_off_its_site_Å": 0.03, "largest_move_of_a_host_atom_Å": 0.32, "the_cell's_moment_μB": 0, "highest_filled_orbital": {"eV": -0.57, "percent_on_the_guest": 2}, "lowest_empty_orbital": {"eV": 1.45, "percent_on_the_guest": 44}}, "+1": {"no_atom_moved_in_this_functional": true, "nearest_atoms_Å": {"C": [1.84, 1.84, 1.86, 1.86]}, "guest_off_its_site_Å": 0.1, "largest_move_of_a_host_atom_Å": 0.35, "the_cell's_moment_μB": 1, "moment_on_the_guest_μB": 0.33, "highest_filled_orbital": {"eV": 1.32, "percent_on_the_guest": 43}, "lowest_empty_orbital": {"eV": 2.16, "percent_on_the_guest": 42}}, "0": {"is_settled": false, "nearest_atoms_Å": {"C": [1.82, 1.82, 1.87, 1.87]}, "guest_off_its_site_Å": 0.23, "largest_move_of_a_host_atom_Å": 0.4, "the_cell's_moment_μB": 0, "highest_filled_orbital": {"eV": 1.98, "percent_on_the_guest": 42}, "lowest_empty_orbital": {"eV": 3.01, "percent_on_the_guest": 44}}, "-1": {"is_settled": false, "nearest_atoms_Å": {"C": [1.87, 1.87, 1.87, 1.87]}, "guest_off_its_site_Å": 0.0, "largest_move_of_a_host_atom_Å": 0.33, "the_cell's_moment_μB": 3, "moment_on_the_guest_μB": 1.04, "highest_filled_orbital": {"eV": 3.01, "percent_on_the_guest": 44}, "lowest_empty_orbital": {"eV": 3.74, "percent_on_the_guest": 46}}, "-2": {"nearest_atoms_Å": {"C": [1.85, 1.86, 1.89, 1.89]}, "guest_off_its_site_Å": 0.13, "largest_move_of_a_host_atom_Å": 0.38, "the_cell's_moment_μB": 2, "moment_on_the_guest_μB": 0.69, "highest_filled_orbital": {"eV": 3.65, "percent_on_the_guest": 44}, "lowest_empty_orbital": {"eV": 4.39, "percent_on_the_guest": 43}}}}, "HSE06": {"moments_and_shares": "Hirshfeld's and Voronoi's, in our DFT code", "nearest_atoms_of_the_replaced_atom_Å": {"C": [1.54, 1.54, 1.54, 1.54]}, "by_charge": {"+2": {"nearest_atoms_Å": {"C": [1.83, 1.83, 1.84, 1.84]}, "guest_off_its_site_Å": 0.03, "largest_move_of_a_host_atom_Å": 0.31, "the_cell's_moment_μB": 0, "highest_filled_orbital": {"eV": -0.59, "percent_on_the_guest": 1}, "lowest_empty_orbital": {"eV": 2.24, "percent_on_the_guest": 25}}, "+1": {"nearest_atoms_Å": {"C": [1.84, 1.84, 1.85, 1.85]}, "guest_off_its_site_Å": 0.11, "largest_move_of_a_host_atom_Å": 0.35, "the_cell's_moment_μB": 1, "moment_on_the_guest_μB": 0.25, "highest_filled_orbital": {"eV": 1.31, "percent_on_the_guest": 22}, "lowest_empty_orbital": {"eV": 2.96, "percent_on_the_guest": 25}}, "0": {"nearest_atoms_Å": {"C": [1.81, 1.81, 1.87, 1.87]}, "guest_off_its_site_Å": 0.25, "largest_move_of_a_host_atom_Å": 0.4, "the_cell's_moment_μB": 0, "highest_filled_orbital": {"eV": 2.0, "percent_on_the_guest": 19}, "lowest_empty_orbital": {"eV": 3.87, "percent_on_the_guest": 26}}, "-1": {"nearest_atoms_Å": {"C": [1.86, 1.86, 1.86, 1.86]}, "guest_off_its_site_Å": 0.0, "largest_move_of_a_host_atom_Å": 0.32, "the_cell's_moment_μB": 3, "moment_on_the_guest_μB": 0.91, "highest_filled_orbital": {"eV": 3.05, "percent_on_the_guest": 25}, "lowest_empty_orbital": {"eV": 4.61, "percent_on_the_guest": 26}}, "-2": {"nearest_atoms_Å": {"C": [1.86, 1.85, 1.88, 1.88]}, "guest_off_its_site_Å": 0.12, "largest_move_of_a_host_atom_Å": 0.38, "the_cell's_moment_μB": 2, "moment_on_the_guest_μB": 0.64, "highest_filled_orbital": {"eV": 3.81, "percent_on_the_guest": 25}, "lowest_empty_orbital": {"eV": 5.31, "percent_on_the_guest": 25}}}}, "DD-RSH-CAM": {"moments_and_shares": "Hirshfeld's and Voronoi's, in our DFT code", "nearest_atoms_of_the_replaced_atom_Å": {"C": [1.54, 1.54, 1.54, 1.54]}, "by_charge": {"+2": {"nearest_atoms_Å": {"C": [1.83, 1.83, 1.84, 1.84]}, "guest_off_its_site_Å": 0.03, "largest_move_of_a_host_atom_Å": 0.31, "the_cell's_moment_μB": 0, "highest_filled_orbital": {"eV": -0.61, "percent_on_the_guest": 1}, "lowest_empty_orbital": {"eV": 2.65, "percent_on_the_guest": 24}}, "+1": {"nearest_atoms_Å": {"C": [1.84, 1.84, 1.85, 1.85]}, "guest_off_its_site_Å": 0.1, "largest_move_of_a_host_atom_Å": 0.35, "the_cell's_moment_μB": 1, "moment_on_the_guest_μB": 0.24, "highest_filled_orbital": {"eV": 1.29, "percent_on_the_guest": 21}, "lowest_empty_orbital": {"eV": 3.35, "percent_on_the_guest": 24}}, "0": {"nearest_atoms_Å": {"C": [1.81, 1.81, 1.87, 1.87]}, "guest_off_its_site_Å": 0.24, "largest_move_of_a_host_atom_Å": 0.4, "the_cell's_moment_μB": 0, "highest_filled_orbital": {"eV": 2.0, "percent_on_the_guest": 18}, "lowest_empty_orbital": {"eV": 4.27, "percent_on_the_guest": 26}}, "-1": {"nearest_atoms_Å": {"C": [1.86, 1.86, 1.86, 1.86]}, "guest_off_its_site_Å": 0.0, "largest_move_of_a_host_atom_Å": 0.32, "the_cell's_moment_μB": 3, "moment_on_the_guest_μB": 0.91, "highest_filled_orbital": {"eV": 2.99, "percent_on_the_guest": 24}, "lowest_empty_orbital": {"eV": 5.01, "percent_on_the_guest": 25}}, "-2": {"nearest_atoms_Å": {"C": [1.86, 1.86, 1.88, 1.88]}, "guest_off_its_site_Å": 0.13, "largest_move_of_a_host_atom_Å": 0.38, "the_cell's_moment_μB": 2, "moment_on_the_guest_μB": 0.65, "highest_filled_orbital": {"eV": 3.74, "percent_on_the_guest": 24}, "lowest_empty_orbital": {"eV": 5.68, "percent_on_the_guest": 23}}}}}, "structure": {"host": {"relaxed_in": "r²SCAN", "relaxed_by": "our DFT code", "origin_choice": 2, "cell": {"a": 3.56}, "sites": [["C", "8a", 0.125, 0.125, 0.125]], "starting_structure": "a measured one from the Crystallography Open Database"}, "defect_in_r²SCAN": {"supercell_vectors_Å": [[7.119, -7.119, 0.0], [7.119, 0.0, 7.119], [0.0, -7.119, 7.119]], "the_16_nearest_atoms_from_the_guest_by_charge_Å": {"+2": [["C", -1.04, 1.08, 1.07], ["C", -1.04, -1.07, -1.08], ["C", 1.09, -1.06, 1.05], ["C", 1.09, 1.06, -1.06], ["C", -1.78, -1.81, -0.01], ["C", -1.79, 0.01, 1.81], ["C", -1.78, 1.82, 0.0], ["C", -1.79, 0.0, -1.82], ["C", 0.04, -1.81, 1.81], ["C", 0.03, 1.81, 1.81], ["C", 0.03, -1.81, -1.81], ["C", 0.04, 1.81, -1.81], ["C", 1.84, 0.0, 1.81], ["C", 1.84, -1.81, 0.0], ["C", 1.84, 1.81, 0.0], ["C", 1.84, 0.01, -1.81]], "+1": [["C", 0.95, 1.11, -1.11], ["C", 0.95, -1.11, 1.11], ["C", -1.14, 1.03, 1.04], ["C", -1.14, -1.03, -1.04], ["C", 1.71, -1.82, 0.02], ["C", 1.71, 1.82, -0.02], ["C", 1.71, -0.02, 1.82], ["C", 1.71, 0.02, -1.82], ["C", -0.1, -1.8, -1.81], ["C", -0.1, 1.8, 1.81], ["C", -0.09, -1.83, 1.84], ["C", -0.09, 1.84, -1.84], ["C", -1.9, -1.81, 0.0], ["C", -1.9, 1.81, 0.0], ["C", -1.91, 0.0, -1.81], ["C", -1.91, 0.0, 1.81]], "0, not settled": [["C", 0.79, -1.15, 1.16], ["C", 0.79, 1.16, -1.16], ["C", -1.23, -0.99, -1.0], ["C", -1.23, 0.99, 1.0], ["C", 1.57, -1.84, 0.04], ["C", 1.57, 1.84, -0.04], ["C", 1.57, 0.04, -1.84], ["C", 1.57, -0.04, 1.84], ["C", -0.23, -1.8, -1.8], ["C", -0.23, 1.8, 1.8], ["C", -0.22, -1.86, 1.86], ["C", -0.22, 1.86, -1.86], ["C", -2.02, -1.79, 0.0], ["C", -2.02, 1.8, 0.0], ["C", -2.02, 0.0, -1.8], ["C", -2.02, 0.01, 1.8]], "-1, not settled": [["C", -1.08, 1.08, 1.08], ["C", -1.08, -1.08, -1.08], ["C", 1.08, 1.08, -1.08], ["C", 1.08, -1.08, 1.08], ["C", -1.81, -0.02, -1.81], ["C", -1.81, -1.81, -0.02], ["C", -1.81, 1.81, 0.02], ["C", -1.81, 0.02, 1.81], ["C", -0.02, -1.81, -1.81], ["C", 1.82, -1.81, 0.03], ["C", 1.82, 1.81, -0.02], ["C", 1.82, 0.03, -1.81], ["C", -0.02, 1.81, 1.82], ["C", 1.82, -0.03, 1.82], ["C", 0.02, 1.82, -1.82], ["C", 0.02, -1.82, 1.82]], "-2": [["C", 0.94, 1.12, -1.13], ["C", 0.94, -1.13, 1.13], ["C", -1.18, 1.04, 1.05], ["C", -1.18, -1.04, -1.04], ["C", 1.68, 1.82, -0.03], ["C", 1.68, 0.03, -1.82], ["C", 1.68, -1.82, 0.04], ["C", 1.68, -0.04, 1.82], ["C", -0.15, 1.8, 1.81], ["C", -0.15, -1.81, -1.8], ["C", -0.1, 1.83, -1.83], ["C", -0.1, -1.83, 1.83], ["C", -1.93, 1.8, 0.02], ["C", -1.93, -0.02, -1.8], ["C", -1.93, -1.8, -0.02], ["C", -1.93, 0.02, 1.81]]}}}, "notes": {"on all the methods": ["Charges from +2 to −4 were calculated, in a supercell of 128 atoms whose images lie 10.1 Å apart. There, at one mean-value k-point, away from Γ, VASP relaxed 52 defect structures with PBEsol, and then, with r²SCAN, the best at each charge that the defect held. A relaxation stops, often at its first step in the second functional, once it is predicted to gain under 4 meV more in the first or 8 meV in the second (16 after its first step), and that gain is counted. One that runs out of steps may have up to 50 meV left. The size correction (after Kumagai and Oba) uses a static permittivity of 5.8. Of the structures in PBEsol, 28 began from random distortions, at charges of +2, +1, 0, −1 and −2. Where PBEsol left other forms near the best there, the lowest few were relaxed in r²SCAN too. That stage found no clearly lower state that is counted.", "Only the nearest neighbours are listed, so longer bonds may be left out.", "Every value leaves out spin–orbit coupling, which in r²SCAN hardly changes the host's gap.", "The host was relaxed with its symmetry kept. On a coarser k-mesh that both codes took, VASP's gap with the supercell's PAW files differs from our DFT code's in HSE06 by −0.018 eV (−0.3%), and in DD-RSH-CAM by −0.009 eV (−0.2%).", "DD-RSH-CAM's share of exact exchange comes from the electronic permittivity in r²SCAN, and wasn't made self-consistent. Fitted to the screening in the random-phase approximation on r²SCAN's bands, its inverse range is 1.68 Å⁻¹.", "The search can still miss a lower structure. In 91 settled defects of a random sample, twelve further random starting structures at each charge that they held lowered the least energy at some Fermi level by over 0.1 eV in 11, in r²SCAN's first supercell. The median of those falls was 0.4 eV (17% of the gap), and the largest 1.9 eV. Counting unstable charges too, 27 of 424 states fell by over 0.1 eV. This record's values include no such further random structures.", "To scale any error here, 0.1 eV is 1.9% of this crystal's gap in HSE06. The tests and other runs of ours that the methods' notes cite mostly used earlier builds of the programs."], "on r²SCAN": ["Aligned by the mean electrostatic potential, HSE06's valence-band top lies 0.60 eV below r²SCAN's, and its conduction-band bottom 0.38 eV above r²SCAN's, whose gap is 4.33 eV with the supercell's settings. Unless it is said below, a deep level stays put while those edges move, so its depth changes by that edge's shift.", "With r²SCAN, VASP also relaxed the states that are stable or nearly so in a larger supercell, of 280 atoms whose images lie 12.8 Å apart, and corrected them likewise. That changed their energies by −0.22 eV at +2, −0.07 eV at +1, +0.04 eV at 0, −0.45 eV at −1 and −0.44 eV at −2. The results include those changes, while the structures are the first cell's. Any other charge takes the change of the nearest one that was repeated. Counting from the valence-band top, the first cell alone gave (+2/+1) at 1.04 eV; (+1/0) at 2.37 eV; (0/−1) at 3.98 eV; (−1/−2) at 5.22 eV. A still larger cell might move (+2/+1), (+1/0) and (0/−1) by up to as much again, either way.", "At a charge of −2, with two unpaired electrons and 39% of the atoms' spin on one Pd, it has 4 C at 1.85 to 1.89 Å, where C had 4 C at 1.54 Å. At a charge of −1, with three unpaired electrons and 39% of the atoms' spin on one Pd, it has 4 C at 1.87 Å, where C had 4 C at 1.54 Å. At a charge of 0, it has 4 C at 1.82 to 1.87 Å, where C had 4 C at 1.54 Å. At a charge of +1, with one unpaired electron and 71% of the atoms' spin on one Pd and two C, it has 4 C at 1.85 Å, where C had 4 C at 1.54 Å. At a charge of +2, it has 4 C at 1.84 Å, where C had 4 C at 1.54 Å.", "At a charge of +1 the defect can capture an electron from the conduction-band bottom, which frees 2.83 eV. The atoms then move, by 1.4 amu^½ Å in mass-weighted distance, and give 0.25 eV to phonons, so the emission peaks at 2.57 eV. That relaxation includes its change of −0.06 eV from the first supercell to the larger one in r²SCAN. By the forces that set off that motion, the phonons' mean energy is 91 meV, and so the Huang–Rhys factor is 2.8. That makes the band 0.36 eV wide at half its height in the cold, and 0.37 eV at 300 K. The two states' parabolas cross 6.5 eV up, which is the classical barrier to capture without light. Any error in HSE06's gap passes into these energies. Stiff modes rule the phonons' mean energy, so the Huang–Rhys factor is a lower bound. This isn't the light of a transition within Pd's own d or f shells, which wasn't calculated. In our tests of an earlier version of this method in GaN, emission peaks were 0.15 to 0.9 eV too low, or 4 to 26% of its gap.", "Where Pd has a partly filled d or f shell, its levels are less sure, since r²SCAN misplaces such a shell. The spin isn't settled, since in the first supercell, with two unpaired electrons the charge of 0 lies only about 0.14 eV higher than with none; and with one unpaired electron the charge of −1 lies only about 0.04 eV higher than with three. That near the conduction-band bottom, and at so high a charge, (−1/−2) may not lie in the gap at all, given the error of the correction for the cell's size.", "With the Fermi level at the valence-band top, the formation energy is 27.49 eV at a charge of −3 and 34.87 eV at −4. By these runs those charges are never stable, and in a larger cell the defect may not keep them.", "The supercell's shape and volume were held, and the strain around this Pd reaches its images, so the formation energies may be too high or too low.", "The size correction reaches 1.8 eV in the first supercell, so the energy at a charge of +2 is less sure. The level (−1/−2) lies inside r²SCAN's own conduction band, and would leave the gap if it moved with that edge to HSE06's. HSE06 often makes so wide a gap too narrow, by a few tenths of an eV or, in the widest, by over 2 eV, so levels may lie further from one edge or both than is given, and one just inside the true gap may be missed. The edges' error also passes into the formation energies of charged states, and of those with a shallow or localised carrier.", "The chemical potentials rest on energies at 0 K in r²SCAN, by our DFT code, of the elements, the host and any competing phases, each relaxed within its symmetry and searched for lower magnetic states in small cells. Those phases were picked from lists of known and predicted crystals by earlier calculations and learned potentials' estimates, so one may have been missed. Unmeasured cells that seem to be only the host with a little of the guest weren't counted.", "Carbon's chemical potential is diamond's own, counted from graphite."], "on HSE06": ["Our DFT code then relaxed the perfect cell and nine of the defect's structures in HSE06, on the same lattice. The perfect cell's atoms hardly moved. The valence-band top is the perfect cell's highest level, moved by HSE06's step from its k-point to the true top, and the gap of 5.3 eV is HSE06's by our DFT code.", "At each structure's end our DFT code searched for a lower electronic state, with the net spin free. The atoms were held in that search, so it can miss a state that is lower only once they have moved. For the states that count it found none more than 0.03 eV lower.", "With r²SCAN, VASP also relaxed the states that are stable or nearly so in a larger supercell, of 280 atoms whose images lie 12.8 Å apart, and corrected them likewise. That changed their energies by −0.22 eV at +2, −0.07 eV at +1, +0.04 eV at 0, −0.45 eV at −1 and −0.44 eV at −2. HSE06 wasn't run in that cell, and its energies at those charges are given the same changes. A still larger cell might move a level by up to as much again, either way. Any other charge takes the change of the nearest one that was repeated.", "As the Fermi level rises through the gap, the defect's charge goes from +2 to +1, then 0, then −1, then −2. (+2/+1) lies 1.00 eV above the valence-band top and 4.30 eV below the conduction-band bottom. (+1/0) lies 2.27 eV above the valence-band top and 3.03 eV below the conduction-band bottom. (0/−1) lies 3.38 eV above the valence-band top and 1.92 eV below the conduction-band bottom. (−1/−2) lies 5.16 eV above the valence-band top and 0.14 eV below the conduction-band bottom.", "Counting from the valence-band top, the study from r²SCAN's energies, in the same gap, has (+2/+1) at 1.19 eV; (+1/0) at 2.47 eV; (0/−1) at 3.49 eV; (−1/−2) at 5.23 eV.", "At a charge of −2, with two unpaired electrons and 32% of the atoms' spin on one Pd, it has 4 C at 1.85 to 1.88 Å, where C had 4 C at 1.54 Å. At a charge of −1, with three unpaired electrons and 30% of the atoms' spin on one Pd, it has 4 C at 1.86 Å, where C had 4 C at 1.54 Å. At a charge of 0, it has 4 C at 1.81 to 1.87 Å, where C had 4 C at 1.54 Å. At a charge of +1, with one unpaired electron and 63% of the atoms' spin on one Pd and two C, it has 4 C at 1.84 Å, where C had 4 C at 1.54 Å. At a charge of +2, it has 4 C at 1.84 Å, where C had 4 C at 1.54 Å.", "The defect's own relaxation in HSE06 gained 0.00 eV at +2, 0.01 eV at +1, 0.01 eV at 0, 0.01 eV at −1, 0.01 eV at −2, 0.00 eV at −3 and 0.02 eV at −4.", "At a charge of +1 the defect can capture an electron from the conduction-band bottom, which frees 3.03 eV. The atoms then move, by 1.5 amu^½ Å in mass-weighted distance, and give 0.29 eV to phonons, so the emission peaks at 2.74 eV. By the forces that set off that motion, the phonons' mean energy is 85 meV, and so the Huang–Rhys factor is 3.4. That makes the band 0.37 eV wide at half its height in the cold, and 0.38 eV at 300 K. The two states' parabolas cross 6.4 eV up, which is the classical barrier to capture without light. Any error in HSE06's gap passes into these energies. Stiff modes rule the phonons' mean energy, so the Huang–Rhys factor is a lower bound. This isn't the light of a transition within Pd's own d or f shells, which wasn't calculated. This hybrid's light, as it's calculated here, wasn't checked against measurement.", "Where Pd has a partly filled d or f shell, its levels are less sure, since its starting structures and spins come from semilocal functionals, and a hybrid too can misplace such a shell. That near the conduction-band bottom, and at so high a charge, (−1/−2) may not lie in the gap at all, given the error of the correction for the cell's size.", "HSE06 often makes so wide a gap too narrow, by a few tenths of an eV or, in the widest, by over 2 eV, so levels may lie further from one edge or both than is given, and one just inside the true gap may be missed."], "on DD-RSH-CAM": ["Our DFT code then relaxed the perfect cell and nine of the defect's structures in DD-RSH-CAM, on the same lattice. The perfect cell's atoms hardly moved. The valence-band top is the perfect cell's highest level, moved by DD-RSH-CAM's step from its k-point to the true top, and the gap of 5.6 eV is DD-RSH-CAM's by our DFT code. DD-RSH-CAM's share of exact exchange falls from 100% at short range to 17% at long range, which is the inverse of the crystal's electronic permittivity, and is half way between at 0.3 Å.", "At each structure's end our DFT code searched for a lower electronic state, with the net spin free. The atoms were held in that search, so it can miss a state that is lower only once they have moved. For the states that count it found none more than 0.03 eV lower.", "With r²SCAN, VASP also relaxed the states that are stable or nearly so in a larger supercell, of 280 atoms whose images lie 12.8 Å apart, and corrected them likewise. That changed their energies by −0.22 eV at +2, −0.07 eV at +1, +0.04 eV at 0, −0.45 eV at −1 and −0.44 eV at −2. DD-RSH-CAM wasn't run in that cell, and its energies at those charges are given the same changes. A still larger cell might move a level by up to as much again, either way. Any other charge takes the change of the nearest one that was repeated.", "As the Fermi level rises through the gap, the defect's charge goes from +2 to +1, then 0, then −1, then −2. (+2/+1) lies 1.20 eV above the valence-band top and 4.36 eV below the conduction-band bottom. (+1/0) lies 2.48 eV above the valence-band top and 3.08 eV below the conduction-band bottom. (0/−1) lies 3.52 eV above the valence-band top and 2.04 eV below the conduction-band bottom. (−1/−2) lies 5.34 eV above the valence-band top and 0.22 eV below the conduction-band bottom.", "Counting from the valence-band top, the study from r²SCAN's energies, in HSE06's gap of 5.3 eV, has (+2/+1) at 1.19 eV; (+1/0) at 2.47 eV; (0/−1) at 3.49 eV; (−1/−2) at 5.23 eV. That puts (+2/+1) 4.11 eV, (+1/0) 2.83 eV, (0/−1) 1.81 eV and (−1/−2) 0.07 eV below HSE06's conduction-band bottom.", "At a charge of −2, with two unpaired electrons and 32% of the atoms' spin on one Pd, it has 4 C at 1.86 to 1.88 Å, where C had 4 C at 1.54 Å. At a charge of −1, with three unpaired electrons and 31% of the atoms' spin on one Pd, it has 4 C at 1.86 Å, where C had 4 C at 1.54 Å. At a charge of 0, it has 4 C at 1.81 to 1.87 Å, where C had 4 C at 1.54 Å. At a charge of +1, with one unpaired electron and 63% of the atoms' spin on one Pd and two C, it has 4 C at 1.84 Å, where C had 4 C at 1.54 Å. At a charge of +2, it has 4 C at 1.84 Å, where C had 4 C at 1.54 Å.", "The defect's own relaxation in DD-RSH-CAM gained 0.00 eV at +2, 0.01 eV at +1, 0.01 eV at 0, 0.01 eV at −1, 0.01 eV at −2, 0.00 eV at −3 and 0.02 eV at −4.", "At a charge of +1 the defect can capture an electron from the conduction-band bottom, which frees 3.08 eV. The atoms then move, by 1.5 amu^½ Å in mass-weighted distance, and give 0.29 eV to phonons, so the emission peaks at 2.79 eV. By the forces that set off that motion, the phonons' mean energy is 86 meV, and so the Huang–Rhys factor is 3.4. That makes the band 0.37 eV wide at half its height in the cold, and 0.39 eV at 300 K. The two states' parabolas cross 6.6 eV up, which is the classical barrier to capture without light. Any error in DD-RSH-CAM's gap passes into these energies. Stiff modes rule the phonons' mean energy, so the Huang–Rhys factor is a lower bound. This isn't the light of a transition within Pd's own d or f shells, which wasn't calculated. This hybrid's light, as it's calculated here, wasn't checked against measurement.", "Where Pd has a partly filled d or f shell, its levels are less sure, since its starting structures and spins come from semilocal functionals, and a hybrid too can misplace such a shell. That near the conduction-band bottom, and at so high a charge, (−1/−2) may not lie in the gap at all, given the error of the correction for the cell's size."]}, "run_times": ["HSE06 single point, with a search for lower states, in our DFT code (128 atoms): 159 s on 8 vCPUs (AMD EPYC).", "HSE06 relaxation, with a search for lower states, in our DFT code (128 atoms): 114 s on 8 vCPUs (AMD EPYC).", "HSE06 band edges of the host in our DFT code (2 atoms): 4 s on 16 vCPUs (AMD EPYC).", "HSE06 relaxation, with a search for lower states, in our DFT code, 9 runs (128 atoms): 12 to 31 s each on one H200.", "DD-RSH-CAM single point, with a search for lower states, in our DFT code (128 atoms): 202 s on 8 vCPUs (AMD EPYC).", "DD-RSH-CAM relaxation, with a search for lower states, in our DFT code (128 atoms): 118 s on 8 vCPUs (AMD EPYC).", "DD-RSH-CAM band edges of the host in our DFT code (2 atoms): 6 s on 16 vCPUs (AMD EPYC).", "DD-RSH-CAM relaxation, with a search for lower states, in our DFT code, 9 runs (128 atoms): 20 to 43 s each on one H200.", "HSE06 single point, with a search for lower states, in our DFT code (128 atoms): 9 s on one H200.", "DD-RSH-CAM single point, with a search for lower states, in our DFT code (128 atoms): 15 s on one H200.", "HSE06 single point of a reference in our DFT code, 2 runs (1 to 4 atoms): 16 to 27 s each on 8 vCPUs (AMD EPYC).", "r²SCAN single point, with a search for lower states, in our DFT code, 6 runs (128 atoms): 28 to 147 s each on 8 vCPUs (AMD EPYC, Intel Xeon).", "r²SCAN single point of a reference in our DFT code, 2 runs (1 to 4 atoms): 3 to 4 s each on 8 vCPUs (AMD EPYC).", "G₀W₀ of the host in our DFT code (2 atoms): 8 s on 16 vCPUs (AMD EPYC).", "G₀W₀ of a doped supercell in our DFT code, 2 runs (128 atoms): 54 to 96 s each on 16 vCPUs (AMD EPYC)."]}